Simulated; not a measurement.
{"formula": "LaYRu4", "space_group": "R3m", "property": "plasma frequency and Fermi velocity", "method": {"name": "r²SCAN", "program": "The DFT code and BoltzTraP2 26.3.1", "known_error": "In our tests on 28 metals, its plasma frequencies missed the measured ones by 13% in the median and were mostly too high, most of all in the magnets Fe and FeSn, at 1.7 and 2.6 times the measured."}, "notes": ["BoltzTraP2 interpolated the bands from 5538 irreducible k-points. The sums over the Fermi surface are at 300 K, without spin–orbit coupling. The plasma frequency is Drude's, unscreened. All electrons are taken to have one mean free path λ, which isn't calculated. Correlations that make electrons heavier are left out.", "These are the figures of the magnetic order that is given, and can change much with that order."], "caution": "The crystal's structure or ground state is in some doubt; see the notes after the results.", "structure": {"cell": {"a": 5.398, "c": 13.108}, "sites": [["La", "3a", 0, 0, 0], ["Y", "3a", 0, 0, 0.2511], ["Ru", "3a", 0, 0, 0.638], ["Ru", "9b", 0.1611, 0.8389, 0.4612]], "relaxed_in": "r²SCAN", "starting_structure": "a calculated one from the Alexandria database"}, "values": {"plasma_frequency_eV": 3.25, "rms_fermi_velocity_1e5_m_per_s": 2.62, "resistivity_times_mean_free_path_1e-16_ohm_m2": 14.9, "lowest_plasma_frequency_eV": 2.73, "highest_plasma_frequency_eV": 3.48, "resistivity_times_mean_free_path_along_best_axis_1e-16_ohm_m2": 12.8, "resistivity_times_mean_free_path_along_worst_axis_1e-16_ohm_m2": 22.6}, "ground_state": {"method": "r²SCAN", "program": "dft", "energy_above_hull_meV_per_atom": 77, "magnetic_order": "antiferromagnetic", "kind_of_order_is_decided_in_this_method": false}, "notes_on_the_results": {"notes": ["The plasma frequency is 3.48 eV in the ab plane and 2.73 along c, with a root mean square of 3.25. On their own k-mesh, these sums have 1.08 states per eV and atom at the Fermi level.", "The resistivity times λ is 12.8 × 10⁻¹⁶ Ω m² in the ab plane and 22.6 along c, with a harmonic mean of 14.9.", "The remaining notes are on the crystal's structure and ground state.", "The crystal's relaxation began in space group F-43m with 6 atoms in the primitive cell, and didn't keep that symmetry.", "The magnetic order is undecided, since the lowest states are too close to rank with confidence. DFT often gives a metal weak moments that the real one lacks, so this one's may not be real."]}, "run_times": {"this_property": ["r²SCAN single point with band energies, 26 runs (12 atoms, 512 k-points, spin-polarised): from 29 s (bands at 48 k-points) to 2.8 min (bands at 461 k-points) on 16 vCPUs, summing to 39 min.", "BoltzTraP2, band interpolation and Boltzmann transport, 5 runs (12 atoms, 32 bands): from 6 s (48 irreducible k-points) to 47 s (1,794 irreducible k-points) on 4 vCPUs (AMD EPYC), summing to 83 s.", "BoltzTraP2, band interpolation and Boltzmann transport (12 atoms, 32 bands, 5,538 irreducible k-points): 2.3 min on 32 vCPUs (AMD EPYC).", "Together these used 12 vCPU-hours."]}}